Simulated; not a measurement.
{"formula": "Ac4AuO7", "space_group": "C2/m", "property": "relaxed structure and formation energy", "method": {"name": "r²SCAN", "program": "dft", "known_error": "On oxides and halides in our tests, it missed measured formation enthalpies by 0.07 eV per atom and volumes by 1% on average."}, "notes": ["A learned potential took the relaxation's first steps, and DFT finished it. No distortion of lower symmetry was looked for, except any that an order of spins or orbitals brings, so the crystal may be unstable against one.", "The values with spin–orbit coupling rest on a further run, with no atom moved. All the others leave it out.", "The hull is built from a list of measured and predicted phases of these elements, in the same method. Most of those were relaxed by a learned potential and then loosely by DFT, which in a few left the potential's cell as it was.", "In our tests the cohesive energies of 22 transition metals missed by 0.4 eV per atom on average, and a compound carries its elements' errors in proportion.", "The states at the Fermi level are averaged over about 0.1 eV.", "A label such as Ac1 counts that element's sites, in the structure's order.", "The formation energy is relative to fcc Au, fcc Ac and O₂ molecules.", "Our list of phases has no other structure of this formula, so none was compared.", "Actinium has no stable isotope, so this crystal is radioactive."], "structure": {"cell": {"a": 13.722, "b": 4.35, "c": 9.536, "beta": 132.77}, "sites": [["Au", "2a", 0, 0, 0], ["Ac", "4i", 0.2516, 0, 0.8428], ["Ac", "4i", 0.416, 0, 0.6153], ["O", "2b", 0, 0.5, 0], ["O", "4i", 0.0869, 0, 0.8884], ["O", "4i", 0.2002, 0, 0.5494], ["O", "4i", 0.3645, 0, 0.3013]], "relaxed_in": "r²SCAN", "before_relaxation": {"source": "a calculated one from the Alexandria database", "space_group": "C2/m", "cell": {"a": 13.717, "b": 4.378, "c": 9.633, "beta": 132.64}, "sites": [["Au", "2a", 0, 0, 0], ["Ac", "4i", 0.2504, 0, 0.8402], ["Ac", "4i", 0.4152, 0, 0.6126], ["O", "2b", 0, 0.5, 0], ["O", "4i", 0.0895, 0, 0.8896], ["O", "4i", 0.1995, 0, 0.5484], ["O", "4i", 0.365, 0, 0.3044]]}}, "values": {"formation_energy_eV_per_atom": -3.061, "energy_above_hull_meV_per_atom": 36, "cohesive_energy_eV_per_atom": 6.18, "band_gap_eV": 0.0, "states_at_fermi_level_per_eV_per_atom": 0.04, "unenhanced_sommerfeld_coefficient_mJ_per_K2_per_mol_of_atoms": 0.08, "density_g_per_cm3": 9.67, "volume_Å3_per_atom": 17.41, "magnetic_order": "none", "formation_energy_with_spin_orbit_eV_per_atom": -3.059, "band_gap_with_spin_orbit_eV": 0.0, "states_at_fermi_level_with_spin_orbit_per_eV_per_atom": 0.04, "dimensions_of_bonding": 3, "is_polar": false, "nearest_neighbours_Å": {"Au–O": 2.07, "Ac–O": 2.38}, "neighbours": {"Au": "4 O (2 at 2.07 and 2 at 2.18 Å) [AuO₄ square]", "Ac1": "7 O at 2.38 to 2.92 Å [1 more O at 3.51 Å]", "Ac2": "8 O (5 at 2.52 to 2.58 and 3 at 2.95 to 3.01 Å) [AcO₈ cube]", "O1": "2 Au at 2.18 Å (180° apart) and 4 Ac (2 at 2.63 and 2 at 3.01 Å)", "O2": "1 Au at 2.07 Å and 5 Ac (1 at 2.57, 2 at 2.92 and 2 at 2.95 Å)", "O3 and O4": "4 Ac at 2.38 to 2.58 Å"}, "shortest_distances_of_other_pairs_Å": {"Au–Ac": 3.41, "Ac–Ac": 3.73}, "lowest_mixture_of_other_formulas": [{"formula": "Ac3AuO6", "space_group": "P2/m", "share_of_atoms": 0.556, "formation_energy_eV_per_atom": -2.874, "structure_is_by_analogy": true}, {"formula": "Ac2O3", "space_group": "P-3m1", "share_of_atoms": 0.417, "formation_energy_eV_per_atom": -3.6, "structure_is_from": "the Materials Project"}, {"formula": "Au", "share_of_atoms": 0.028}], "energy_above_that_mixture_meV_per_atom": 36}, "notes_on_the_results": {"notes": ["Through its 4 O, Au shares edges with 8 Ac, and corners with 2 Au (Au–O–Au 180°) and 2 Ac. Through its 7 O, Ac1 shares a face with 1 Ac, edges with 2 Au and 9 Ac, and corners with 1 Au and 3 Ac. Through its 8 O, Ac2 shares a face with 1 Ac, edges with 2 Au and 10 Ac, and corners with 3 Ac.", "No lower state came from starting with parallel or opposed spins.", "Its Fermi level lies about 1.1 eV below a gap of about 0.4 eV, with 1 hole between them for every 12 atoms."]}, "run_times": {"relaxation_and_ground_state": ["The learned potential PET-MAD, first guess at the structure, which DFT may not use (12 atoms): 16 s on 4 vCPUs (AMD EPYC).", "r²SCAN single point, 8 runs (12 atoms): from 20 s (81 k-points, light settings) to 2.0 min (81 k-points, spin-polarised, light settings) on 4 vCPUs (Intel Xeon), summing to 6.3 min.", "r²SCAN single point, 5 runs: from 16 s to 56 s (both of those: 24 atoms, 60 k-points, spin-polarised, light settings) on 16 vCPUs, summing to 2.5 min.", "r²SCAN relaxation (12 atoms, 180 k-points, 9 steps): 2.0 min on 16 vCPUs (Intel Xeon).", "r²SCAN single point with band energies (12 atoms, 225 k-points, bands at 309 k-points): 17 s on 16 vCPUs (AMD EPYC).", "r²SCAN single point with density of states (12 atoms, 81 k-points, 648-point k-mesh for the density of states): 13 s on 16 vCPUs (AMD EPYC).", "r²SCAN+SOC single point with density of states (12 atoms, 81 k-points, 648-point k-mesh for the density of states): 7.0 min on 16 vCPUs (Intel Xeon).", "Together these used 3.6 vCPU-hours."]}}